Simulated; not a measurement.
{"formula": "Y3CBi", "space_group": "Cmcm", "property": "Bader charges", "method": {"name": "r²SCAN, with Bader's analysis of the density", "program": "our DFT code", "known_error": "In our tests on over 100 crystals, our DFT code's and VASP's mean charges of an element differed by 0.01 e in the median, and by about 0.3 e at most, in perchlorates, where our DFT code's match a calculation with all the electrons."}, "notes": ["Sites are numbered by element in the order of the structure's list, and are given only where an element's atoms differ by 0.05 e or more.", "A Bader charge is not an oxidation state: in a salt it's usually smaller, and in an alloy it also counts how the atoms share the space.", "Our own script averages the atoms' charges, and gives any maximum of the density on a bond between two like atoms of a non-metal or metalloid to those atoms.", "Electrons between the atoms, as in an electride, count as an atom's unless the density has a maximum there.", "The values leave out spin–orbit coupling.", "The remaining notes are on the crystal's structure and ground state.", "r²SCAN can give a metal moments that are too large, or that the real one lacks, and can choose the wrong order."], "caution": "The crystal's structure or ground state is in some doubt; see the notes after the results.", "structure": {"cell": {"a": 3.886, "b": 12.866, "c": 9.738}, "sites": [["Y", "4c", 0, 0.0472, 0.25], ["Y", "8f", 0, 0.3792, 0.0468], ["C", "4a", 0, 0, 0], ["Bi", "4c", 0, 0.7484, 0.25]], "relaxed_in": "r²SCAN", "starting_structure": "a calculated one from the Open Quantum Materials Database"}, "values": {"mean_charges_e": {"Y": 1.45, "C": -2.42, "Bi": -1.93}, "charges_of_unlike_sites_e": {"Y1": 1.3, "Y2": 1.53}, "mean_basin_volumes_Å3": {"Y": 18.6, "C": 22.0, "Bi": 43.8}}, "ground_state": {"method": "r²SCAN", "program": "our DFT code", "energy_above_hull_meV_per_atom": 0, "magnetic_order": "ferromagnetic", "kind_of_order_is_decided_in_this_method": false}, "notes_on_the_results": {"notes": ["The remaining notes are on the crystal's structure and ground state.", "The magnetic order is undecided, since no order with opposed spins was tried."]}, "run_times": {"this_property": ["Our DFT code, r²SCAN single point with Bader charges (10 atoms, 432 k-points, spin-polarised): 65 s on 16 vCPUs (AMD EPYC)."]}}